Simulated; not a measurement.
{"formula": "BaCu2Zn", "space_group": "Pmmn", "property": "electric field gradients and quadrupole couplings", "method": {"name": "r²SCAN", "program": "dft", "known_error": "In our tests on 74 crystals, 83 quadrupole couplings of various elements lay typically 10% from the measured ones, and within 25% four times in five, though small ones can be far off."}, "notes": ["The gradients are for atoms at rest. Vzz is the tensor's principal value of largest size. A coupling is the size of eQVzz/h, for the isotope's tabulated quadrupole moment Q (Stone, IAEA, INDC(NDS)-0833, 2021)."], "caution": "Some of these results are doubtful; see the notes after them.", "values": {"sites": {"Ba": {"Vzz_1e21_V_per_m2": -13.1, "asymmetry": 0.08, "isotope": "137Ba", "quadrupole_coupling_size_MHz": 74.5, "highest_NQR_line_MHz": 37.3}, "Cu": {"Vzz_1e21_V_per_m2": 6.81, "asymmetry": 0.09, "Vzz_axis": "at 80° to its shortest bond (to Zn)", "isotope": "63Cu", "quadrupole_coupling_size_MHz": 36.2, "highest_NQR_line_MHz": 18.1}, "Zn": {"Vzz_1e21_V_per_m2": 7.43, "asymmetry": 0.22, "isotope": "67Zn", "quadrupole_coupling_size_MHz": 21.9, "highest_NQR_line_MHz": 6.51}}}, "structure": {"origin_choice": 2, "cell": {"a": 4.311, "b": 6.978, "c": 5.946}, "sites": [["Ba", "2a", 0.25, 0.25, 0.1059], ["Cu", "4e", 0.25, 0.0676, 0.5849], ["Zn", "2b", 0.25, 0.75, 0.3983]], "relaxed_in": "r²SCAN", "starting_structure": "a calculated one from the Alexandria database"}, "ground_state": {"method": "r²SCAN", "program": "dft", "energy_above_hull_meV_per_atom": 20, "magnetic_order": "none"}, "notes_on_the_results": {"notes": ["Among the atoms of Cu, Vzz lies along 2 different directions.", "By Löwdin's projections, Cu's d orbitals hold 9.79 electrons, and dxy + dx²−y² − (dxz + dyz)/2 − dz² is −0.01, with z along the axis of Vzz. These counts move charge from anions to cations, so they compare only between sites with like neighbours, and to about 0.03 electron. A positive imbalance makes Vzz more positive, but uneven p orbitals, which aren't counted, often outweigh it.", "At Ba and Zn, a coarser mesh of k-points may change the gradient by up to a quarter, or by 0.04 × 10²¹ V/m² where it is small.", "The remaining notes are on the crystal's structure and ground state.", "The crystal lies 20 meV per atom above another structure of this formula, one from Alexandria in space group R-3m."]}, "run_times": {"this_property": ["r²SCAN single point with electric field gradients, 2 runs (8 atoms): 26 s (1,056 k-points) and 39 s (2,268 k-points) on 16 vCPUs (Intel Xeon).", "r²SCAN single point (8 atoms, 480 k-points): 44 s on 4 vCPUs (Intel Xeon).", "Together these used 20 vCPU-minutes."]}}